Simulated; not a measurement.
{"formula": "Nd2Pt2O7", "space_group": "Fd-3m", "property": "effective masses", "method": {"name": "r²SCAN without spin–orbit coupling or phonons, as the bare bands' conductivity masses, averaged over each edge's carriers at 300 K", "program": "Our DFT code and BoltzTraP2 26.3.1", "known_error": "We have no test on the edges of a gap that may lie between d levels, whose masses depend strongly on the functional."}, "notes": ["The distance to the next band is the least at one k-point, among the states within 0.1 eV of the edge.", "Spin–orbit coupling on its heavy atoms can change the masses markedly.", "Real 4f levels, which are left out, can lie within the gap, and then take the place of a band edge.", "The remaining notes are on the crystal's structure and ground state.", "Nd is calculated as trivalent, with its 4f electrons held in the core, so their moment and levels are left out. Its PAW file is pslibrary's, regenerated with an added f projector that was set by agreement with VASP.", "In our tests on compounds of Rh, Ir, Pd, Pt or Au with oxygen or a halogen, the gap in r²SCAN was typically 30 to 50% narrower than HSE06's, which may itself be too wide.", "The ground state's values with spin–orbit coupling are our DFT code's without it, plus the changes that VASP finds in r²SCAN, since our DFT code can't add it with our PAW files that hold 4f electrons in the core."], "caution": "Some of these results are doubtful; see the notes after them.", "values": {"electron_mass_mₑ": 1.0, "electron_density_of_states_mass_mₑ": 1.7, "effective_density_of_conduction_states_at_300_K_per_cm3": 5.4e+19, "conduction_bottom_at": "Γ", "distance_to_the_next_conduction_band_eV": 0.0, "hole_mass_mₑ": 1.8, "hole_density_of_states_mass_mₑ": 5.9, "effective_density_of_valence_states_at_300_K_per_cm3": 3.6e+20, "valence_top_at": "X", "distance_to_the_next_valence_band_eV": 0.0}, "structure": {"origin_choice": 2, "cell": {"a": 10.428}, "sites": [["Nd", "16c", 0, 0, 0], ["Pt", "16d", 0.5, 0.5, 0.5], ["O", "8a", 0.125, 0.125, 0.125], ["O", "48f", 0.4161, 0.125, 0.125]], "relaxed_in": "r²SCAN", "starting_structure": "a measured one from the Crystallography Open Database"}, "ground_state": {"method": "r²SCAN", "program": "our DFT code", "energy_above_hull_meV_per_atom": 0, "magnetic_order_without_4f_moments": "none"}, "notes_on_the_results": {"notes": ["Two bands meet at the conduction bottom.", "Two bands meet at the valence top.", "The gap of these bands, 1.38 eV, is well under HSE06's with spin–orbit coupling, 2.60, so their edges may be other states than the real ones, or have other shapes."]}, "run_times": {"this_property": ["Our DFT code, r²SCAN single point with band energies (22 atoms, 3×3×3 k-mesh, bands at 16 k-points): 15 s on 4 vCPUs (AMD EPYC).", "Our DFT code, r²SCAN single point with band energies, 4 runs (22 atoms, 3×3×3 k-mesh): from 12 s (bands at 129 k-points) to 26 s (bands at 320 k-points) on 16 vCPUs (AMD EPYC), summing to 73 s.", "BoltzTraP2, band interpolation and Boltzmann transport (22 atoms, 6 bands, 200 irreducible k-points): 5 s on 4 vCPUs (AMD EPYC).", "Together these used 21 vCPU-minutes."]}}